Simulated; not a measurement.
{"formula": "Rb2K2RuO4", "space_group": "C2/m", "property": "Mössbauer parameters", "of": {"nucleus": "99Ru"}, "method": {"name": "r²SCAN", "program": "dft", "known_error": "In our tests its isomer shifts missed 11 measured ones by 0.06 mm/s on average, of a range of 1.9."}, "notes": ["The parameters are for atoms at rest. Velocities are for the γ ray of 89.4 keV. The coupling is eQVzz, for the excited level's tabulated quadrupole moment Q of +231 mb (Stone, IAEA, INDC(NDS)-0833, 2021).", "The hyperfine field rests on the calculated magnetic order, leaves out its orbital and dipolar parts, which can be as large, and isn't given as a value. In our tests on two oxides, with parallel spins, it was 0.9 and 2.9 times the measured one.", "The isomer shift is against Ru metal, from the density at the nucleus by a straight line that is fitted to the measured shifts of 11 sites. Four of those are complex ions, which we calculated in salts of our own choice. We haven't compared this nucleus's calculated couplings with measured ones.", "The gradients are those of the magnetic state, whose order, uneven filling of the orbitals or slight distortion can give a site a gradient or an asymmetry that the structure's symmetry forbids.", "The gradient at Ru depends on how its open d shell is filled, which spin–orbit coupling, left out here, can change. In our tests on four salts of Fe with nearly degenerate d orbitals, the splittings were mostly 1.6 to 3 times too large.", "The remaining notes are on the crystal's structure and ground state.", "r²SCAN can choose the wrong magnetic order, or give one to a crystal that really has none."], "caution": "The crystal's structure or ground state is in some doubt; see the notes after the results.", "structure": {"cell": {"a": 9.158, "b": 6.342, "c": 6.399, "beta": 103.88}, "sites": [["Rb", "4i", 0.1897, 0, 0.5837], ["K", "4i", 0.3721, 0, 0.121], ["Ru", "2a", 0, 0, 0], ["O", "8j", 0.0977, 0.2107, 0.1933]], "relaxed_in": "r²SCAN", "starting_structure": "a calculated one, made by putting other elements into a structure from the Materials Project or the Crystallography Open Database and relaxing it with the learned potential PET-OMat"}, "values": {"sites": {"Ru": {"isomer_shift_mm_per_s": 0.41, "quadrupole_coupling_mm_per_s": 0.13, "Vzz_1e21_V_per_m2": 1.66, "asymmetry": 0.37, "Vzz_axis": "at 69° to its shortest bond (to O)", "contact_hyperfine_field_T": null}}}, "ground_state": {"method": "r²SCAN", "program": "dft", "energy_above_hull_meV_per_atom": 11, "magnetic_order": "antiferromagnetic", "kind_of_order_is_decided_in_this_method": false}, "notes_on_the_results": {"notes": ["At Ru the calculation gives a contact hyperfine field of size 27.9 T.", "By Löwdin's projections, Ru's d orbitals hold 6.35 electrons, and dxy + dx²−y² − (dxz + dyz)/2 − dz² is −0.71, with z along the axis of Vzz. These counts move charge from anions to cations, so they compare only between sites with like neighbours, and to about 0.03 electron. A positive imbalance makes Vzz more positive, but uneven p orbitals, which aren't counted, often outweigh it.", "The remaining notes are on the crystal's structure and ground state.", "The magnetic order is undecided, since the lowest states are too close to rank with confidence.", "The gap depends on the order: in r²SCAN and on the same k-points, another state, with a net moment of 2.0 μB per formula unit, has a gap that is 0.13 eV narrower.", "Without a U, the gap in r²SCAN of a compound with moments on an open d shell can be several times too narrow.", "The ground state leaves out spin–orbit coupling, which is strong on Ru, and can change or remove the moments, and with them the order and any gap."]}, "run_times": {"this_property": ["r²SCAN single point with electric field gradients (18 atoms, 96 k-points, spin-polarised): 48 s on 16 vCPUs (Intel Xeon).", "r²SCAN single point (18 atoms, 96 k-points, spin-polarised): 59 s on 16 vCPUs (Intel Xeon).", "Together these used 29 vCPU-minutes."]}}